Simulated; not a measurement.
{"title": "On bare bixbyite In₂O₃(111), one In atom takes 3 hfac", "sort": "removal by an acid", "process": "A model of a step in thermal atomic layer etching. Materials and reagents are varied systematically, so this pair needn't be a known or workable etch.", "surface": "bare bixbyite In₂O₃(111). The reacting atom is one of the top In atoms, chosen for its low coordination. It starts with 5 O as neighbours.", "notation": "Each energy is that of its equation's right side less the left, so it's negative where energy is released. What isn't in square brackets is a gas. hfac is hexafluoroacetylacetonate.", "series": [{"series": "On oxides, a metal atom takes 3 hfac", "what_changes": "the surface", "here": "bare bixbyite In₂O₃(111)"}, {"series": "On the (111) face of a bixbyite oxide, a metal atom takes 3 hfac", "what_changes": "the compound", "here": "In₂O₃"}, {"series": "On bare bixbyite In₂O₃(111), one In atom takes 3 of an anionic ligand", "what_changes": "the ligand", "here": "hfac"}, {"series": "On bare bixbyite In₂O₃(111), one In atom takes one hfac after another", "what_changes": "their number", "here": 3}, {"series": "On oxides, a metal atom takes as many hfac as its valence", "what_changes": "the surface", "here": "bare bixbyite In₂O₃(111)"}], "method": {"slab": "The slab was cut from the bulk crystal, with 3 trilayers, of which the lowest is held. Its back is bare and relaxed. For this record DFT relaxed all but the 40 held atoms of the slab's 120 (In₄₈O₇₂), in a periodic cell of 14.32 by 14.32 Å at 120° (1.78 nm²) that is 27.5 Å high.", "dft": "Plane-wave PAW DFT in our DFT code, with a cutoff of 570 eV (around which the plane waves fade out), the Γ point alone, Gaussian smearing of 0.02 eV and a dipole correction. Each gas is one molecule in a box, at the same cutoff. Structures were converged on r²SCAN+rVV10's own forces, to 0.03 eV/Å unless a doubt says otherwise, by our optimiser, in which a learned potential only chooses the next point. Each energy is then a single point with a search for lower electronic states, magnetic ones included. The values in HSE06-D3(BJ), rev-vdW-DF2, RPBE and ωB97M-V are such single points on r²SCAN+rVV10's structures, and not those methods' own minima or saddles. RPBE has no dispersion term, so can put a state that dispersion binds, as it does a large adsorbed molecule, far too high.", "search": "Each changed surface was searched with the potential PET-MAD-S 1.6, learned from r²SCAN without spin, with D3(BJ) added, in 480 to 768 relaxations from random starts, short hot dynamics, ligands placed anew, hops of anions and hops of protons. Only forms in which every ligand is whole and bonded to the reacting atom, and no other metal atom has moved by over 1.6 Å, were counted. Those counts include a deeper search, from new starts and with more moves of anions, for the surface with 2 hfac on its In atom and 2 H on its O atoms, the surface with 3 hfac on its In atom and 3 H on its O atoms and the surface without its In atom and with 3 H in its place. The vacancy was also searched without the limit on moves, which gained 0.1 eV at most. More starts were then made from these states' forms and their relatives' (with other ligands, or more or fewer, on this slab or a like one), and most were first relaxed and ranked with a second learned potential. Such a start led DFT to the given form of [the surface with 3 hfac on its In atom and 3 H on its O atoms]. This record's counts and times leave out that ranking, and the starts that weren't kept. Molecules' shapes and spins were searched with the learned potential OrbMol-v2. DFT relaxed the lowest one or few of each, and its own lowest is given. A lower form may exist.", "crystal": "The bulk crystal is In₂O₃ in the space group Ia-3, relaxed in r²SCAN+rVV10, with a 3×3×3 mesh of k-points."}, "known_errors": ["This sort missed our check against whether acetylacetone etches oxide powders continuously, a little or not at all, which tests only an order. Over 9 cases, the energy of an atom's whole removal from one flat face in r²SCAN+rVV10 put 7 of 20 like pairs (35%) in the measured order, where the mark was 75% and chance gives 50%. So these energies alone don't tell which oxides an acid etches. No other acid was tested. Split afterwards, 4 of 6 pairs of one valence were right, but only 3 of the other 14. The likely reason is that these energies lack the entropy of the gas that is used up, and so favour a metal that takes more ligands.", "A search with twice the effort and another seed led DFT to a form of one of the changed surfaces over 0.1 eV lower in 11 of 46 repeated cases (by up to 1.33 eV). Those repeats were made without any deeper search. On halides, slabs with 1.5 to 2.1 times the atoms changed 12 cases' energies by 0.076 eV on average (2.1% of their mean size), and by at most 0.22. VASP, on the same structures and where it found the same total moments, changed 26 cases' energies by 0.035 eV on average (1.3% of their mean size), and by at most 0.18. A finer k-mesh changed 24 cases' energies by 0.007 eV on average (0.2% of their mean size), and by at most 0.08.", "With two or more ligands on the atom, one search alone can miss a far lower form. ", "Molecules and crystals passed our check of the changes between like cases, against measured or tabulated enthalpies, which include the vibrations that these energies lack. r²SCAN+rVV10's mean errors, with their shares of the enthalpies' mean size, were 0.17 eV (5%) for 19 sublimations of halides, 0.10 eV (9%) for 13 gaseous dimers and adducts, 0.31 eV (33%) for 9 gas reactions that each exchange two to four F for Cl (half of it from InF₃ alone) and 0.33 eV (35%) for 4 reactions that form gaseous acetylacetonates. In the first two groups its values mostly lie above the enthalpies. On r²SCAN+rVV10's structures the four shares were 4, 8, 50 and 52% in HSE06-D3(BJ); 11, 10, 39 and 46% in rev-vdW-DF2; 43, 42, 41 and 53% in RPBE; 4, 5, 35 and 24% in ωB97M-V.", "Energies are electronic ones, extrapolated to no smearing, with no zero-point, thermal or entropy terms and no spin–orbit coupling. They hold for this slab and coverage, and the slab's size wasn't varied for this case.", "These are differences between minima. No barrier was calculated, nor any decomposition of the ligands, and each gas is the one written molecule, though some would condense or form larger ones."], "doubts": ["Some of these results are doubtful; see the notes after them."], "values": [{"quantity": "energy to take up the last ligand from its acid", "definition": "[the surface with 2 hfac on its In atom and 2 H on its O atoms] + Hhfac → [the surface with 3 hfac on its In atom and 3 H on its O atoms]", "eV": {"r²SCAN+rVV10": -1.51, "HSE06-D3(BJ)": -1.24, "ωB97M-V": -1.54}}, {"quantity": "energy for the atom to leave with its ligands", "definition": "[the surface with 3 hfac on its In atom and 3 H on its O atoms] → [the surface without its In atom and with 3 H in its place] + In(hfac)₃", "eV": {"r²SCAN+rVV10": 4.12, "HSE06-D3(BJ)": 3.64, "rev-vdW-DF2": 2.71, "ωB97M-V": 4.29}}, {"quantity": "energy of the whole removal from this site", "definition": "[the starting surface] + 3 Hhfac → [the surface without its In atom and with 3 H in its place] + In(hfac)₃", "eV": {"r²SCAN+rVV10": -1.48, "HSE06-D3(BJ)": -1.24, "rev-vdW-DF2": -1.09, "RPBE": -0.73, "ωB97M-V": -1.45}, "agreement": "The 4 methods with dispersion agree on the sign, and span 0.39 eV, or 26% of r²SCAN+rVV10's value. RPBE, without dispersion, has the same sign as r²SCAN+rVV10."}, {"quantity": "energy of the whole removal from the bulk crystal", "definition": "[one In atom's share of the bulk crystal] + 3 Hhfac → In(hfac)₃ + 1.5 H₂O", "eV": {"r²SCAN+rVV10": -0.24, "HSE06-D3(BJ)": -0.1, "rev-vdW-DF2": -0.16, "RPBE": -0.42, "ωB97M-V": -0.27}, "agreement": "The 4 methods with dispersion agree on the sign, and span 0.17 eV, or 71% of r²SCAN+rVV10's value. RPBE, without dispersion, has the same sign as r²SCAN+rVV10."}], "notes": ["In the search for the surface with 2 hfac on its In atom and 2 H on its O atoms, the learned potential met a form 1.21 eV below its own lowest, in which a ligand was no longer bonded to the reacting atom, and which DFT didn't calculate. That form was passed over, so the state may be metastable.", "With 2 hfac, a ligand is mainly bonded to a neighbouring In atom.", "In the search for the surface with 3 hfac on its In atom and 3 H on its O atoms, the learned potential met a form 1.61 eV below the given one, in which a ligand was no longer bonded to the reacting atom, and which DFT didn't calculate. That form was passed over, so the state may be metastable.", "With 3 hfac, the In atom has moved 2.2 Å from its site, and is already partly removed."], "states": {"about": "All of these are r²SCAN+rVV10's, unless a key names another method. An atom's number is its place in the cell, and a bonded neighbour is any atom within about 1.3 times the sum of the covalent radii. A slab's gap and edges are those of the whole thin slab at its k-points, surface states and underside included, so they aren't the material's own. Where a molecule has no bound empty level, its LUMO is a state of its box. The dipole is the whole cell's, and is positive where its positive end is on top. Numbers differ from state to state. Positions are those of the reacting atom, its ligands and their bonded neighbours, or of the atoms around a vacancy, with the vacuum along +z.", "each": [{"state": "the starting surface", "formula": "In₄₈O₇₂", "bonded_neighbours_Å": {"In107": "O116 2.10, O78 2.13, O109 2.13, O110 2.15, O89 2.30"}, "bonds_that_tie_it_to_the_surface_Å": {"In107": [2.1, 2.13, 2.13, 2.15, 2.3]}, "bader_charges_e": {"In107": 1.91}, "gap_eV": {"r²SCAN+rVV10": 1.42, "HSE06-D3(BJ)": 2.39}, "band_edges_from_the_vacuum_eV": {"r²SCAN+rVV10": {"highest_filled": -6.51, "lowest_empty": -5.09}, "HSE06-D3(BJ)": {"highest_filled": -7.19, "lowest_empty": -4.8}}, "dipole_e_Å": 0.0, "positions_Å": "O78 5.51 3.12 10.99; O89 3.23 4.23 12.35; In107 5.17 3.21 13.09; O109 6.97 2.15 13.48; O110 5.53 5.29 13.48; O116 3.66 1.83 13.58"}, {"state": "the surface with 2 hfac on its In atom and 2 H on its O atoms", "formula": "In₄₈C₁₀H₄O₇₆F₁₂", "other_starts_relaxed_by_dft_lie_higher_by_eV": [0.14, 0.4], "bonded_neighbours_Å": {"In107": "O116 2.07, O110 2.09, O109 2.23, O89 2.27, O148 2.39, O78 2.41", "H135": "O109 0.99", "H150": "O119 0.96"}, "bonds_that_tie_it_to_the_surface_Å": {"In107": [2.07, 2.09, 2.23, 2.27, 2.41]}, "ligands'_bonds_to_metal_atoms_Å": ["hfac: O121–In107 2.63, O133–In94 2.22", "hfac: O136–In99 2.21, O148–In107 2.39"], "rise_from_its_starting_place_Å": 0.29, "bader_charges_e": {"In107": 2.0, "O121": -1.23, "O136": -1.21, "O148": -1.19, "sum over the ligands": -1.63}, "gap_eV": {"r²SCAN+rVV10": 1.5, "HSE06-D3(BJ)": 2.49}, "dipole_e_Å": -0.04}, {"state": "the surface with 3 hfac on its In atom and 3 H on its O atoms", "formula": "In₄₈C₁₅H₆O₇₈F₁₈", "other_starts_relaxed_by_dft_lie_higher_by_eV": [0.06, 0.25, 0.4, 0.4, 0.44], "bonded_neighbours_Å": {"In107": "O116 2.01, O109 2.14, O150 2.14, O136 2.22, O152 2.29, O113 2.35", "H121": "O110 0.97", "H122": "O78 0.99", "H123": "O119 0.96"}, "bonds_that_tie_it_to_the_surface_Å": {"In107": [2.01, 2.14, 2.35]}, "ligands'_bonds_to_metal_atoms_Å": ["hfac: O124–In105 2.26, O136–In107 2.22", "hfac: O138–In99 2.34, O150–In107 2.14", "hfac: O152–In107 2.29, O164–In96 2.22"], "rise_from_its_starting_place_Å": 1.47, "bader_charges_e": {"In107": 2.04, "O124": -1.23, "O136": -1.23, "O138": -1.24, "O164": -1.23, "sum over the ligands": -2.47}, "gap_eV": {"r²SCAN+rVV10": 1.52, "HSE06-D3(BJ)": 2.47}, "band_edges_from_the_vacuum_eV": {"r²SCAN+rVV10": {"highest_filled": -6.56, "lowest_empty": -5.04}, "HSE06-D3(BJ)": {"highest_filled": -7.25, "lowest_empty": -4.79}}, "dipole_e_Å": -0.08}, {"state": "Hhfac", "formula": "C₅H₂O₂F₆", "bonded_neighbours_Å": {"H1": "O14 1.01"}, "bader_charges_e": {"H1": 0.65, "O14": -1.16}}, {"state": "the surface without its In atom and with 3 H in its place", "formula": "In₄₇H₃O₇₂", "other_starts_relaxed_by_dft_lie_higher_by_eV": [0.07, 0.17], "bonded_neighbours_Å": {"H120": "O108 1.00", "H121": "O109 0.97", "H122": "O115 0.96", "O108": "H120 1.00, In106 2.19, In99 2.20", "O78": "In60 2.15, In55 2.18, In63 2.21", "O89": "In102 2.10, In105 2.11, In63 2.19", "O109": "H121 0.97, In104 2.14, In102 2.18", "O115": "H122 0.96, In93 2.16, In105 2.16"}, "gap_eV": {"r²SCAN+rVV10": 1.46, "HSE06-D3(BJ)": 2.44}, "dipole_e_Å": 0.03, "positions_Å": "O78 5.58 3.09 11.04; O89 3.15 4.25 12.43; O108 6.95 2.18 13.29; O109 5.50 5.57 13.58; O115 3.37 1.67 13.91; H120 6.40 2.57 12.55; H121 5.46 4.63 13.36; H122 4.22 2.13 13.91"}, {"state": "In(hfac)₃", "formula": "InC₁₅H₃O₆F₁₈", "bonded_neighbours_Å": {"In1": "O28 2.13, O16 2.13, O14 2.14, O30 2.14, O2 2.15, O42 2.15"}, "bader_charges_e": {"In1": 2.1, "O2": -1.2, "O14": -1.2, "O16": -1.2, "O28": -1.2, "O30": -1.2, "O42": -1.2}, "homo_lumo_gap_eV": {"r²SCAN+rVV10": 3.42, "HSE06-D3(BJ)": 4.27}, "positions_Å": "In1 10.68 10.70 10.83; O2 10.44 12.36 9.49; C3 10.12 12.26 8.27; C4 10.40 13.55 7.48; F5 11.72 13.82 7.52; F6 9.76 14.58 8.04; F7 10.03 13.47 6.20; C8 9.58 11.17 7.60; C9 9.29 9.96 8.22; C10 8.62 8.85 7.40; F11 8.39 9.21 6.13; F12 7.44 8.52 7.95; F13 9.39 7.76 7.39; O14 9.49 9.62 9.42; H15 9.35 11.28 6.55; O16 10.84 8.99 12.09; C17 10.13 8.74 13.10; C18 10.54 7.43 13.80; F19 10.44 6.41 12.95; F20 11.82 7.52 14.20; F21 9.79 7.16 14.88; C22 9.06 9.46 13.62; C23 8.60 10.65 13.06; C24 7.40 11.36 13.71; F25 7.74 12.60 14.08; F26 6.94 10.71 14.78; F27 6.40 11.45 12.82; O28 9.03 11.27 12.05; H29 8.56 9.08 14.49; O30 12.02 11.88 12.00; C31 13.19 12.23 11.66; C32 13.79 13.28 12.61; F33 15.03 13.65 12.25; F34 13.85 12.78 13.85; F35 13.02 14.37 12.64; C36 13.95 11.79 10.58; C37 13.52 10.81 9.69; C38 14.44 10.39 8.54; F39 14.69 9.08 8.59; F40 15.61 11.04 8.55; F41 13.83 10.66 7.37; O42 12.43 10.17 9.69; H43 14.92 12.22 10.43"}, {"state": "H₂O", "formula": "H₂O", "bonded_neighbours_Å": {"H1": "O2 0.96"}, "bader_charges_e": {"H1": 0.57, "O2": -1.14}}]}, "notes_on_the_results": {"doubts": ["In the surface with 3 hfac on its In atom and 3 H on its O atoms the ligands come within 2.7 Å of their periodic images, so its energy is that of a crowded layer."]}, "run_times": ["r²SCAN+rVV10 relaxation in our DFT code, with the learned potential PET-MAD choosing the steps, 17 runs (120 to 165 atoms): 43 to 1,038 s each on 16 vCPUs (AMD EPYC, AMD EPYC 9755, Intel Xeon).", "r²SCAN+rVV10 single point in our DFT code, with a search for lower electronic states, 17 runs (120 to 165 atoms): 70 to 264 s each on 16 vCPUs (AMD EPYC, AMD EPYC 9755, Intel Xeon).", "search for low forms with the learned potential PET-MAD and D3(BJ), 8 runs (122 to 165 atoms): 1,105 to 6,276 s each on 16 vCPUs (AMD EPYC, Intel Xeon).", "search for low forms with the learned potential PET-MAD and D3(BJ), 2 runs (120 to 122 atoms): 1,525 to 2,192 s each on 32 vCPUs (AMD EPYC).", "rev-vdW-DF2 single point in our DFT code, with a search for lower electronic states, 5 runs (120 to 165 atoms): 56 to 146 s each on 16 vCPUs (AMD EPYC, AMD EPYC 9755).", "RPBE single point in our DFT code, with a search for lower electronic states, 5 runs (120 to 165 atoms): 35 to 121 s each on 16 vCPUs (AMD EPYC, AMD EPYC 9755).", "HSE06-D3(BJ) single point in our DFT code, with a search for lower electronic states, 4 runs (120 to 165 atoms): 15 to 21 s each on one H100.", "ωB97M-V single point in our DFT code, with a search for lower electronic states, 2 runs (120 to 122 atoms): 31 to 50 s each on one H200.", "ωB97M-V single point in our DFT code, with a search for lower electronic states, 3 runs (122 to 165 atoms): 39 to 48 s each on one H100.", "search for a molecule's low forms with the learned potential OrbMol-v2, 3 runs (3 to 43 atoms): 8 to 494 s each on 8 vCPUs (AMD EPYC).", "r²SCAN+rVV10 relaxation of a molecule in our DFT code, with the learned potential OrbMol-v2 choosing the steps, 3 runs (3 to 43 atoms): 14 to 61 s each on 16 vCPUs (AMD EPYC).", "r²SCAN+rVV10 single point of a molecule in our DFT code, with a search for lower electronic states, 2 runs (15 to 43 atoms): 29 to 76 s each on 16 vCPUs (AMD EPYC).", "rev-vdW-DF2 single point of a molecule in our DFT code, with a search for lower electronic states, 2 runs (15 to 43 atoms): 20 to 46 s each on 16 vCPUs (AMD EPYC).", "RPBE single point of a molecule in our DFT code, with a search for lower electronic states, 2 runs (15 to 43 atoms): 13 to 28 s each on 16 vCPUs (AMD EPYC).", "HSE06-D3(BJ) single point of a molecule in our DFT code, with a search for lower electronic states (15 atoms): 19 s on one H200.", "ωB97M-V single point of a molecule in our DFT code, with a search for lower electronic states, 2 runs (15 to 43 atoms): 22 to 42 s each on one H200.", "HSE06-D3(BJ) single point in our DFT code, with a search for lower electronic states (122 atoms): 17 s on one H200.", "HSE06-D3(BJ) single point of a molecule in our DFT code, with a search for lower electronic states (43 atoms): 21 s on one H100.", "r²SCAN+rVV10 single point of a molecule in our DFT code, with a search for lower electronic states (3 atoms): 32 s on 8 vCPUs (AMD EPYC).", "rev-vdW-DF2 single point of a molecule in our DFT code, with a search for lower electronic states (3 atoms): 18 s on 8 vCPUs (AMD EPYC).", "RPBE single point of a molecule in our DFT code, with a search for lower electronic states (3 atoms): 11 s on 8 vCPUs (AMD EPYC).", "HSE06-D3(BJ) single point of a molecule in our DFT code, with a search for lower electronic states (3 atoms): 20 s on 8 vCPUs (AMD EPYC).", "ωB97M-V single point of a molecule in our DFT code, with a search for lower electronic states (3 atoms): 66 s on 8 vCPUs (AMD EPYC).", "r²SCAN+rVV10 single point of the bulk crystal in our DFT code, with a search for lower electronic states (40 atoms): 20 s on 16 vCPUs (AMD EPYC).", "rev-vdW-DF2 single point of the bulk crystal in our DFT code, with a search for lower electronic states (40 atoms): 20 s on 16 vCPUs (Intel Xeon).", "RPBE single point of the bulk crystal in our DFT code, with a search for lower electronic states (40 atoms): 14 s on 16 vCPUs (Intel Xeon).", "HSE06-D3(BJ) single point of the bulk crystal in our DFT code, with a search for lower electronic states (40 atoms): 23 s on one H100.", "ωB97M-V single point of the bulk crystal in our DFT code, with a search for lower electronic states (40 atoms): 45 s on one H200."]}